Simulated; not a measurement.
{"formula": "C17H14Cu2I2NP", "space_group": "P-1", "property": "refractive index and optical absorption", "method": {"name": "r²SCAN+rVV10 by independent particles, moved to HSE06's gap, without excitons, local fields, phonons or spin–orbit coupling", "program": "dft", "known_error": "In our tests on three crystals of molecules or rare-gas atoms the refractive index was 6 to 9% too high, partly because their relaxed cells are denser than the measured ones."}, "notes": ["Local fields, which are strong in a molecule or a molecular ion, would lower the index most along its bonds, and can halve the birefringence. If p, d or f levels of I form a band edge, spin–orbit coupling mixes them, which can brighten a weak or forbidden transition, though not one that parity forbids, and can shrink the spread between polarisations.", "The onsets rest on HSE06's gap, which is too narrow in such crystals, and leave out excitons, which lower a real edge and so take back much of that error, or reverse it. In our two tests, that gap lay 0.3 and 0.4 eV above the measured edge of absorption.", "Coordinates of k are in the reciprocal axes of the conventional cell.", "The remaining notes are on the crystal's structure and ground state.", "r²SCAN binds monovalent Cu in halides too weakly against divalent Cu and the metal, by 0.3 to 0.5 eV for each Cu atom in our tests against measurement. So it makes the real CuCl, CuBr and CuI unstable, and halides with less Cu too stable.", "r²SCAN+rVV10 puts Cu's and Ag's filled d levels too high, so such a compound's gap is typically 0.6 to 1.1 eV too narrow, and can close."], "caution": "Some of these results are doubtful; see the notes after them.", "values": {"refractive_index_at_long_wavelengths": 1.94, "electronic_permittivity": 3.76, "refractive_index_at_589_nm": 2.02, "refractive_index_at_589_nm_by_polarisation": {"at 42° from c": 1.96, "at 23° from b": 2.04, "at 47° from a": 2.06}, "birefringence_at_long_wavelengths": 0.102, "birefringence_at_589_nm": 0.104, "abbe_number": 13, "onset_of_direct_absorption_at_1_per_μm_eV": 2.85, "onset_above_band_gap_eV": 0.09, "onset_of_direct_absorption_at_10_per_μm_eV": 3.66, "direct_absorption_at_589_nm_per_μm": 0, "efficiency_of_an_ideal_solar_cell_0.5_μm_thick_by_direct_absorption_percent": 5.7}, "structure": {"cell": {"a": 8.186, "b": 8.052, "c": 13.883, "alpha": 78.38, "beta": 87.62, "gamma": 89.36}, "sites": [["N", "2i", 0.1846, 0.2663, 0.3863], ["H", "2i", 0.022, 0.7263, 0.5247], ["H", "2i", 0.0096, 0.0259, 0.0903], ["H", "2i", 0.0978, 0.4314, 0.6032], ["H", "2i", 0.1247, 0.2821, 0.9534], ["H", "2i", 0.2023, 0.2733, 0.7793], ["H", "2i", 0.0814, 0.7249, 0.2585], ["H", "2i", 0.1192, 0.2089, 0.1933], ["H", "2i", 0.1899, 0.818, 0.0271], ["H", "2i", 0.2381, 0.5049, 0.0304], ["H", "2i", 0.3843, 0.4901, 0.6823], ["H", "2i", 0.3224, 0.5747, 0.2008], ["H", "2i", 0.4133, 0.0382, 0.8152], ["H", "2i", 0.428, 0.719, 0.934], ["H", "2i", 0.4802, 0.7879, 0.0752], ["Cu", "2i", 0.2476, 0.0429, 0.4596], ["Cu", "2i", 0.4421, 0.9383, 0.5942], ["C", "2i", 0.0095, 0.509, 0.3701], ["C", "2i", 0.0512, 0.3452, 0.4144], ["C", "2i", 0.1376, 0.0148, 0.1083], ["C", "2i", 0.1082, 0.5949, 0.293], ["C", "2i", 0.206, 0.3771, 0.9108], ["C", "2i", 0.2491, 0.3722, 0.8133], ["C", "2i", 0.1995, 0.1182, 0.1672], ["C", "2i", 0.2381, 0.8974, 0.0737], ["C", "2i", 0.2695, 0.5026, 0.9539], ["C", "2i", 0.2431, 0.5119, 0.2611], ["C", "2i", 0.2783, 0.3481, 0.3093], ["C", "2i", 0.3528, 0.4939, 0.7586], ["C", "2i", 0.3762, 0.6231, 0.8998], ["C", "2i", 0.3623, 0.1015, 0.1939], ["C", "2i", 0.4183, 0.6198, 0.8018], ["C", "2i", 0.4004, 0.8801, 0.1005], ["C", "2i", 0.4615, 0.9793, 0.1616], ["P", "2i", 0.4506, 0.2227, 0.2762], ["I", "2i", 0.1409, 0.024, 0.6451], ["I", "2i", 0.3911, 0.7624, 0.4512]], "relaxed_in": "r²SCAN+rVV10", "starting_structure": "a measured one from the Crystallography Open Database"}, "ground_state": {"method": "r²SCAN+rVV10", "program": "dft", "energy_above_hull_meV_per_atom": 182, "magnetic_order": "none"}, "notes_on_the_results": {"notes": ["Every transition is moved up by 1.05 eV, which makes the least direct gap 2.82 eV, as in HSE06. The band gap in HSE06 is 2.76 eV, and without phonons nothing is absorbed between the two.", "The transition across r²SCAN+rVV10's least direct gap, at a point near k = (−0.1, 0.46, 0.48), is weak: its Kane energy 2|p|²/m is 0.02 eV, as a mean over polarisations. The first transition at that point whose mean Kane energy is 1 eV or more lies 2.68 eV higher.", "Some polarisation reaches 1 per μm at 2.83 eV, and at 3.06 eV all of them do, a spread of 0.23 eV. The first polarisation lies at 31° from b and the last at 27° from c, 77° apart.", "Up to 10 eV, the mean ε₂, smoothed by 0.1 eV, has peaks of 1.4 at 3.7 eV and 5.9 at 6.1 eV.", "Sunlight (AM1.5G) offers 3.4 mA/cm² above the band gap of 2.76 eV, of which a film 500 nm thick on a mirror, with no reflection at its front, absorbs 2.5 by direct transitions. With only the radiative loss of a perfect absorber with that gap, a film's efficiency would be 5.7%.", "Spin–orbit coupling, which is left out, narrows the least direct gap by 0.08 eV, and may move the onsets by as much. The Abbe number would be lower, with the edge so near to blue light.", "The remaining notes are on the crystal's structure and ground state.", "The crystal's relaxation moved far from the starting structure.", "Its volume ends 6% smaller than in the measured structure from which it began. The calculation leaves out thermal and zero-point expansion."]}, "run_times": {"this_property": ["HSE06 single point with band energies (74 atoms, 8 k-points, bands at 6 k-points): 1.9 min on 32 vCPUs (Intel Xeon).", "r²SCAN+rVV10 single point with independent-particle optics (74 atoms, 24 k-points, 12-point k-mesh for the optics, 365 bands, k·p interpolation between the k-points): 67 s on 16 vCPUs (AMD EPYC).", "r²SCAN+rVV10 single point with independent-particle optics (74 atoms, 24 k-points, 1 k-point for the optics, 100 empty bands): 1.8 min on 16 vCPUs (Intel Xeon).", "Together these used 1.8 vCPU-hours."]}}